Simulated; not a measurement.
{"formula": "Ti2MnFe3", "space_group": "R-3m", "property": "relaxed structure and formation energy", "method": {"name": "r²SCAN", "program": "dft", "known_error": "On magnetic metals in our tests, it missed measured formation enthalpies by 0.08 eV per atom and volumes by 2% on average. Its competing phases and elements may have used any of our builds. Put on one zero, their energies agreed within 0.13 meV per atom in nine of ten, but about one magnetic run in fifty ended in another state."}, "notes": ["A learned potential took the relaxation's first steps, and DFT finished it. No distortion of lower symmetry was looked for, except any that an order of spins or orbitals brings, so the crystal may be unstable against one.", "In our tests the cohesive energies of 22 transition metals missed by 0.4 eV per atom on average, and a compound carries its elements' errors in proportion.", "The states at the Fermi level are averaged over about 0.1 eV.", "The formation energy is relative to ω-Ti (lower in r²SCAN than its usual form), antiferromagnetic δ-Mn (lower in r²SCAN than its usual form) and ferromagnetic bcc Fe.", "r²SCAN puts the magnetic metals Cr, Fe and Co too low in energy beside many of their compounds, so one that has been made can seem unstable, most of all where that element is among its competing phases. In our tests, the formation energies of CoSb, Co₂P, Zr₂Co, HfCo₂, FeGe, FeSi and Cr₃Si lay about 0.1 to 0.2 eV per atom above measured ones, but those of Pt's alloys with Cr or Fe (CrPt₃, FePt, FePt₃ and Fe₃Pt) lay about as far below.", "r²SCAN can give a metal moments that are too large, or that the real one lacks, and can choose the wrong order."], "structure": {"cell": {"a": 4.806, "c": 12.108}, "sites": [["Ti", "6c", 0, 0, 0.3755], ["Mn", "3a", 0, 0, 0], ["Fe", "9d", 0.5, 0, 0.5]], "relaxed_in": "r²SCAN", "before_relaxation": {"source": "a guess, made by putting other elements into a known structure and scaling its cell", "space_group": "R-3m", "cell": {"a": 4.769, "c": 11.966}, "sites": [["Ti", "6c", 0, 0, 0.3754], ["Mn", "3a", 0, 0, 0], ["Fe", "9d", 0.5, 0, 0.5]]}}, "values": {"formation_energy_eV_per_atom": -0.198, "energy_above_hull_meV_per_atom": 0, "cohesive_energy_eV_per_atom": 4.63, "band_gap_eV": 0.0, "states_at_fermi_level_per_eV_per_atom": 0.41, "unenhanced_sommerfeld_coefficient_mJ_per_K2_per_mol_of_atoms": 0.96, "density_g_per_cm3": 6.55, "volume_Å3_per_atom": 13.46, "magnetic_order": "ferrimagnetic", "kind_of_order_is_decided_in_this_method": true, "net_moment_μB_per_formula_unit": 6.83, "dimensions_of_bonding": 3, "is_polar": false, "nearest_neighbours_Å": {"Fe–Fe": 2.4, "Mn–Fe": 2.45, "Ti–Mn": 2.82}, "neighbours": {"Ti": "3 Mn at 2.82 Å, 9 Fe (6 at 2.84 and 3 at 2.88 Å) and 4 Ti (3 at 2.96 and 1 at 3.01 Å)", "Mn": "6 Fe at 2.45 Å and 6 Ti at 2.82 Å [icosahedron]", "Fe": "4 Fe at 2.40 Å, 2 Mn at 2.45 Å and 6 Ti (4 at 2.84 and 2 at 2.88 Å) [icosahedron]"}, "lowest_mixture_of_other_formulas": [{"formula": "TiFe2", "space_group": "Fd-3m", "share_of_atoms": 0.75, "formation_energy_eV_per_atom": -0.218, "structure_is_by_analogy": true}, {"formula": "TiMn2", "space_group": "P6_3/mmc", "share_of_atoms": 0.25, "formation_energy_eV_per_atom": -0.134, "structure_is_from": "the Materials Project"}], "energy_above_that_mixture_meV_per_atom": -1}, "notes_on_the_results": {"notes": ["The hull is built from a list of measured and predicted phases of these elements, in the same method. Most of those were relaxed by a learned potential and then loosely by DFT, which in a few left the potential's cell as it was. Where a further search of such a phase's structure and magnetic order ended lower and lowers the hull, that result counts.", "The TiFe₂ in the mixture lies 7 meV per atom below a measured form, which is in space group P6_3/mmc (COD 1539904).", "Another structure of this formula, one from OQMD in space group P6_3/mmc, lies 19 meV per atom above the crystal."]}, "run_times": {"relaxation_and_ground_state": ["The learned potential PET-OMat, first guess at the structure, which DFT may not use (6 atoms): 7 s on 4 vCPUs (AMD EPYC).", "r²SCAN single point, 2 runs (6 atoms, spin-polarised): 20 s (5×5×5 k-mesh) and 28 s (8×8×8 k-mesh, light settings) on 4 vCPUs (Intel Xeon).", "r²SCAN relaxation, 2 runs (6 atoms, 8×8×8 k-mesh, spin-polarised, 7 steps): 6 to 24 s each on 16 vCPUs.", "r²SCAN single point, 15 runs: from 8 s (6 atoms, 8×8×8 k-mesh, light settings) to 98 s (6 atoms, 8×8×8 k-mesh, spin-polarised, light settings) on 4 vCPUs (Intel Xeon), summing to 7.5 min.", "r²SCAN single point, 2 runs (spin-polarised): 17 s (6 atoms, 1,152 k-points) and 19 s (12 atoms, 256 k-points, light settings) on 16 vCPUs (Intel Xeon).", "r²SCAN single point with band energies (6 atoms, 10×10×10 k-mesh, bands at 288 k-points, spin-polarised): 6 s on 16 vCPUs (AMD EPYC).", "Together these used 53 vCPU-minutes."]}}